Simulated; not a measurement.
{"formula": "LaNdCu2O2Te2", "space_group": "P4mm", "property": "orbital make-up of the electronic states", "method": {"name": "r²SCAN, with Löwdin's projections of the states", "program": "our DFT code", "known_error": "In our tests on 61 crystals, our DFT code and VASP agreed within 0.05 eV on a centre and 1 point on a share nine times in ten, but another choice of orbitals often changes a share by 10 to 60% of itself, and typically moves a centre by 0.1 eV, or by 0.3 for an early metal's d and 0.7 for a metal's p."}, "notes": ["Our DFT code projects the states on free atoms' orbitals, made orthogonal by Löwdin's method, and our own script averages over energy, so counts and shares are approximate.", "A shell's centre is the mean energy of the middle 80% of its filled states, over all its element's atoms, and its marks are the means around their 10% and 90% points. Its count includes its share of the bonds, so a formally empty shell has one too.", "What a shell has below the lowest energy that is counted, as in the 2s bands of N, O and F, is left out, so its count can be short.", "Energies are from the valence-band top, and states are counted down to −12 eV, or −17 for Te 5s. A shell may have gaps between its marks, so its centre is a mean and needn't be a level. Weight in a distant band can pull a mark far out, and the centre too.", "The shares of the highest filled and the lowest empty state are means over any states that are degenerate with them. Those within 0.3 eV can differ, since a flatter band nearby can outweigh that state.", "The rest of the states lies in shells that aren't named, such as most elements' outer s, or in no orbital, as between the atoms. Most metals' empty p shells aren't projected on, so their neighbours' counts and shares take in part of that weight.", "The d shells of La and Nd are wide enough to take in part of the neighbours' states, so their weight in the filled states can be too high.", "The f shell of La is empty in the free atom, so its count is mixed in from other states, and its weight in the filled states depends much on the projection.", "r²SCAN puts the empty f levels of La too low, so their share of the lowest empty states can be too high.", "These states are calculated without spin–orbit coupling, which would split Te 5p.", "The remaining notes are on the crystal's structure and ground state.", "Nd is calculated as trivalent, with its 4f electrons held in the core, so their moment and levels are left out. Its PAW file is pslibrary's, regenerated with an added f projector that was set by agreement with VASP.", "r²SCAN puts Cu's and Ag's filled d levels too high, so such a compound's gap is typically 0.6 to 1.1 eV too narrow, and can close.", "With spin–orbit coupling a gap in r²SCAN is usually too narrow, so it needn't be nearer the real one than the gap without.", "The ground state's values with spin–orbit coupling are our DFT code's without it, plus the changes that VASP finds in r²SCAN, since our DFT code can't add it with our PAW files that hold 4f electrons in the core."], "caution": "The crystal's structure or ground state is in some doubt; see the notes after the results.", "values": {"filled_shells": {"La 5d": {"electrons_per_atom": 1.4, "centre_eV": -4.41, "lower_mark_eV": -6.6, "upper_mark_eV": -2.0}, "La 4f": {"electrons_per_atom": 0.2, "centre_eV": -3.37, "lower_mark_eV": -4.8, "upper_mark_eV": -0.9}, "Nd 5d": {"electrons_per_atom": 1.4, "centre_eV": -4.4, "lower_mark_eV": -6.3, "upper_mark_eV": -2.0}, "Cu 3d": {"electrons_per_atom": 9.9, "centre_eV": -2.46, "lower_mark_eV": -3.8, "upper_mark_eV": -1.2}, "O 2p": {"electrons_per_atom": 4.8, "centre_eV": -4.15, "lower_mark_eV": -5.0, "upper_mark_eV": -3.2}, "Te 5s": {"electrons_per_atom": 1.7, "centre_eV": -11.82, "lower_mark_eV": -12.3, "upper_mark_eV": -9.1}, "Te 5p": {"electrons_per_atom": 4.8, "centre_eV": -3.37, "lower_mark_eV": -5.4, "upper_mark_eV": -0.8}}, "shares_within_0.3_eV_of_the_valence_band_top_percent": {"Te 5p": 56, "Cu 3d": 32, "Nd 5d": 3, "O 2p": 3, "La 5d": 2, "La 4f": 1, "the rest": 2}, "shares_within_0.3_eV_of_the_conduction_band_bottom_percent": {"Nd 5d": 45, "La 5d": 13, "La 4f": 9, "Cu 3d": 3, "O 2p": 3, "Te 5s": 3, "Te 5p": 2, "the rest": 22}, "shares_of_the_highest_filled_state_percent": {"Te 5p": 60, "Cu 3d": 30, "O 2p": 4, "Nd 5d": 2, "La 5d": 2, "La 4f": 1, "the rest": 1}, "shares_of_the_lowest_empty_state_percent": {"Nd 5d": 56, "La 5d": 7, "O 2p": 4, "Cu 3d": 4, "Te 5s": 4, "La 4f": 3, "Te 5p": 1, "the rest": 21}}, "structure": {"cell": {"a": 4.145, "c": 9.387}, "sites": [["La", "1a", 0, 0, 0], ["Nd", "1b", 0.5, 0.5, 0.2491], ["Cu", "2c", 0.5, 0, 0.6233], ["O", "2c", 0.5, 0, 0.1269], ["Te", "1a", 0, 0, 0.4468], ["Te", "1b", 0.5, 0.5, 0.7979]], "relaxed_in": "r²SCAN", "starting_structure": "a calculated one from the Open Quantum Materials Database"}, "ground_state": {"method": "r²SCAN", "program": "our DFT code", "energy_above_hull_meV_per_atom": 17, "magnetic_order_without_4f_moments": "none"}, "notes_on_the_results": {"notes": ["The remaining notes are on the crystal's structure and ground state.", "The ground state's band edges weren't searched for again with spin–orbit coupling, so its gap with that may be too wide."]}, "run_times": {"this_property": ["Our DFT code, r²SCAN single point with density of states (8 atoms, 108 k-points, 1,176-point k-mesh for the density of states): 22 s on 16 vCPUs (Intel Xeon)."]}}